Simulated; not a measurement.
{"formula": "SrGdCuTeSe2", "space_group": "Cmcm", "property": "band gap", "method": {"name": "HSE06, without phonons or spin–orbit coupling, but for the values that name the coupling", "program": "dft", "known_error": "In our tests on 80 compounds of Cu or Ag, HSE06 missed the measured gap by 0.35 eV on average, and was usually too narrow."}, "notes": ["Whether the gap is direct is judged in the zone of the magnetic cell, which is twice as large as the crystal's primitive cell and folds its bands.", "That is with the moments along c, and is only an estimate, since a magnet's band edges may be other states in the two methods.", "The remaining notes are on the crystal's structure and ground state.", "r²SCAN+rVV10 can choose the wrong magnetic order, or give one to a crystal that really has none."], "caution": "The crystal's structure or ground state is in some doubt; see the notes after the results.", "values": {"band_gap_eV": 1.57, "gap_type": "indirect", "least_direct_gap_eV": 1.67, "band_gap_with_spin_orbit_eV": 1.48}, "structure": {"cell": {"a": 4.147, "b": 13.925, "c": 11.19}, "sites": [["Sr", "4c", 0, 0.2256, 0.25], ["Gd", "4a", 0, 0, 0], ["Cu", "4c", 0, 0.5259, 0.25], ["Te", "4c", 0, 0.9099, 0.25], ["Se", "8f", 0, 0.3683, 0.5745]], "relaxed_in": "r²SCAN+rVV10", "starting_structure": "a calculated one from the Open Quantum Materials Database"}, "ground_state": {"method": "r²SCAN+rVV10", "program": "dft", "energy_above_hull_meV_per_atom": 23, "band_gap_eV": 1.15, "band_gap_with_spin_orbit_eV": 1.06, "magnetic_order": "antiferromagnetic", "kind_of_order_is_decided_in_this_method": false}, "notes_on_the_results": {"notes": ["The gap with spin–orbit coupling is HSE06's, less the 0.09 eV that the coupling takes from the gap in r²SCAN+rVV10 on this structure.", "The remaining notes are on the crystal's structure and ground state.", "The magnetic order is undecided, since the lowest states are too close to rank with confidence.", "The gap depends on the order: in r²SCAN+rVV10 and on the same k-points, another state, with a net moment of 7.0 μB per formula unit, has a gap that is 0.26 eV narrower."]}, "run_times": {"this_property": ["HSE06 single point with band energies (24 atoms, 12 k-points, bands at 4 k-points, spin-polarised): 1.8 min on 32 vCPUs (Intel Xeon).", "PBEsol+U single point (24 atoms, 4 k-points, spin-polarised): 19 s on 4 vCPUs (Intel Xeon).", "HSE06 single point (24 atoms, 12 k-points, spin-polarised): 53 s on 32 vCPUs (Intel Xeon).", "Together these used 87 vCPU-minutes."]}}